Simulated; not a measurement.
{"property": "how strain changes a hop's barrier", "host": "zinc-blende CdTe", "formula": "CdTe", "defect": "an interstitial Sn", "symbol": "Sn_i", "method": "Plane-wave PAW DFT, in a supercell of 256 sites with one k-point away from Γ, Gaussian smearing of 0.01 eV and no symmetry, at 0 K and without vibrations, dispersion or spin–orbit coupling. The starts are the lowest form and the highest saddle of the lowest path for long-range travel that a search with elastic bands had found in r²SCAN, without strain and with an older build. r²SCAN relaxed the atoms to 0.005 eV/Å without strain, and to 0.01 at each strain of the series. The saddle, to twice those forces, came from a minimum-mode search that tested its curvature and order once but not its ends, and was mostly followed by relaxations across that mode and our own Newton steps along it. HSE06 and PBEsol each moved the atoms again, without strain. Each method has its own lattice and elastic constants, and its cutoff's middle is 450 eV in r²SCAN, 390 eV in HSE06 and 390 eV in PBEsol. Each relaxed cell was searched for lower electronic states. A strained one starts from the unstrained structure and magnetic order, so another form may come lower under strain. Dipoles come from the stress less the perfect supercell's, averaged over the defect's own symmetry. Charged formation energies have Kumagai and Oba's correction, with r²SCAN's static permittivity and its slope in the strain. Their dipoles take the band edge's own slope, in place of the program's estimated offset. A barrier is a plain difference of energies.", "known_error": "This kind missed its check against measurements. The main methods missed five measured migration volumes, all small, by 93% of their mean size on average. Only one was in a host with a gap, germanium, where r²SCAN has the right sign but over twice the size. No saddle's anisotropy was checked. A migration volume can depend on the supercell's size, mostly in oxides and Ge. In r²SCAN a larger supercell changed 13 of 77 migration volumes by over 10% and 0.5 Å³, with a median of 19% among those. Ten of them were among the 32 in oxides, and two among the five in Ge.", "definitions": "Strain and stress are positive in tension. The conventional cell's a lies along x and its b in the plane of x and y, and tensors are listed as xx, yy, zz, yz, xz and xy. The elastic dipole is minus the formation energy's slope in the strain, with the atoms' chemical potentials fixed. The relaxation volume is that energy's slope in the pressure, where 1 Å³ is 6.24 meV/GPa. It's the crystal's change of volume at a fixed number of sites. An atom's listed neighbours are only its nearest, and may leave out bonds that are over about a tenth longer. A charged defect's values depend on where its electrons go, and have the Fermi level tied to the valence band's top unless they name the conduction band. Where a strain splits either edge, dipoles and slopes take its mean. The barrier is the saddle's energy over the lowest form's, which needn't lie beside it, and leaves out the defect's formation. The migration dipole is the saddle's less the mean over the lowest form's orientations, and a positive migration volume means that pressure raises the barrier. Under biaxial strain the crystal is a film on the named plane with a free face, and under uniaxial stress a bar along the named direction with free sides, both by linear elasticity. Slopes are for the printed orientation under each equivalent plane or direction. The series takes at each sign the one that lowers the energy most, as if the defect could turn, and does so for the form and the saddle separately, so it gives the easiest copy of this hop, which needn't be enough for long-range travel. The barrier's slopes hold only while a strain splits the lowest form's orientations by less than kT.", "notes": ["This charge needn't be the stable one at a given Fermi level."], "host_crystal": {"space_group": "F-43m", "a_b_c_Å": {"r²SCAN": [6.557, 6.557, 6.557], "HSE06": [6.564, 6.564, 6.564], "PBEsol": [6.489, 6.489, 6.489]}, "volume_per_atom_Å3": {"r²SCAN": 35.25, "HSE06": 35.35, "PBEsol": 34.16}, "bulk_modulus_GPa": {"r²SCAN": 40, "HSE06": 40, "PBEsol": 41}, "elastic_constants_in_r²SCAN_GPa": {"C11": 52, "C12": 35, "C44": 20}, "band_gap_eV": {"r²SCAN": 1.17, "HSE06": 1.5, "PBEsol": 0.65}, "gap_under_pressure_meV_per_GPa": {"r²SCAN": 79.7, "HSE06": 86.0, "PBEsol": 70.5}}, "lowest_form": {"charge": 2, "net_spin_μB": 0, "structure_in_r²SCAN": {"point_group_within_0.04_Å": "-43m", "in_words": "One Sn lies between the sites, with 4 Cd at 3.17 to 3.18 Å and 6 Te at 3.25 to 3.26 Å. The host's other largest moves are Cd by 0.34 Å, Cd by 0.34 Å, Cd by 0.34 Å and Cd by 0.33 Å.", "nearest_atoms_Å": ["Sn 0.00 0.00 0.00", "Cd 1.84 -1.83 1.83", "Cd -1.83 1.83 1.84", "Cd -1.83 -1.84 -1.83", "Cd 1.84 1.83 -1.83", "Te -3.25 0.00 0.00", "Te 0.00 0.00 -3.25", "Te 0.00 3.25 0.00", "Te 0.00 0.00 3.25", "Te 0.00 -3.25 0.00", "Te 3.26 0.00 0.00"]}, "Bader_charges_and_volumes_in_r²SCAN": "Sn +0.68 e and 24.3 Å³; the perfect host's Cd +0.62 e and 24.9 Å³; the perfect host's Te -0.62 e and 45.6 Å³", "elastic_dipole_eV": {"r²SCAN": [8.4, 8.4, 8.4, 0.0, 0.0, 0.0], "HSE06": [8.2, 8.2, 8.2, 0.0, 0.0, 0.0], "PBEsol": [8.4, 8.4, 8.4, 0.0, 0.0, 0.0]}, "relaxation_volume_Å3": {"r²SCAN": 33.3, "HSE06": 33.3, "PBEsol": 32.6}, "relaxation_volume_with_the_Fermi_level_at_the_conduction_band_Å3": {"r²SCAN": 58.8, "HSE06": 60.8, "PBEsol": 55.2}}, "saddle": {"charge": 2, "net_spin_μB": 0, "structure_in_r²SCAN": {"point_group_within_0.04_Å": "m", "in_words": "One Sn has 2 Te at 2.94 Å and 1 Te at 3.25 Å, and lies 1.20 Å from a site of Cd, which in the perfect crystal has 4 neighbours at a mean 2.84 Å. One Cd lies between the sites, with 4 Te at 2.80 to 2.93 Å. The host's other largest moves are Te by 0.62 Å, Te by 0.38 Å, Cd by 0.35 Å and Cd by 0.35 Å.", "nearest_atoms_Å": ["Sn 1.90 0.30 0.30", "Cd -1.90 -0.30 -0.30", "Te -0.84 1.53 1.53", "Te -0.14 -1.86 -1.86", "Te -3.68 1.21 -2.07", "Te -3.68 -2.07 1.21", "Te 3.02 1.25 -2.25", "Te 3.02 -2.25 1.25", "Cd -2.25 3.15 -0.45", "Cd -2.25 -0.45 3.15"]}, "Bader_charges_and_volumes_in_r²SCAN": "Sn +0.74 e and 31.9 Å³; Cd +0.61 e and 22.3 Å³", "elastic_dipole_eV": {"r²SCAN": [10.8, 9.9, 9.9, -0.5, -2.7, -2.7], "HSE06": [11.0, 10.1, 10.1, -0.4, -2.6, -2.6], "PBEsol": [9.9, 9.1, 9.1, -0.9, -2.7, -2.7]}, "relaxation_volume_Å3": {"r²SCAN": 40.5, "HSE06": 42.0, "PBEsol": 36.3}, "relaxation_volume_with_the_Fermi_level_at_the_conduction_band_Å3": {"r²SCAN": 66.0, "HSE06": 69.6, "PBEsol": 58.8}}, "hop": {"largest_moves_between_its_ends": "Cd by (-3.0, 0.3, 0.3) Å and Sn by (-1.4, -1.5, -1.4) Å", "barrier_eV": {"r²SCAN": 0.8, "HSE06": 0.88, "PBEsol": 0.94}, "migration_dipole_eV": {"r²SCAN": [2.4, 1.5, 1.5, -0.5, -2.7, -2.7], "HSE06": [2.8, 1.9, 1.9, -0.4, -2.6, -2.6], "PBEsol": [1.5, 0.7, 0.7, -0.9, -2.7, -2.7]}, "migration_volume_Å3": {"r²SCAN": 7.2, "HSE06": 8.8, "PBEsol": 3.7}, "slopes_of_the_barrier": {"meV_per_%_of_biaxial_strain": {"(0 0 1), (0 1 0)": {"r²SCAN": -19, "HSE06": -22, "PBEsol": -12}, "(1 0 0)": {"r²SCAN": 2, "HSE06": -2, "PBEsol": 6}}, "meV_per_%_of_strain_under_uniaxial_stress": {"[1 1 0], [1 0 1]": {"r²SCAN": 17, "HSE06": 16, "PBEsol": 21}, "[1 -1 0], [1 0 -1]": {"r²SCAN": -36, "HSE06": -37, "PBEsol": -33}, "[0 1 1]": {"r²SCAN": 6, "HSE06": 4, "PBEsol": 12}, "[0 1 -1]": {"r²SCAN": -4, "HSE06": -5, "PBEsol": -6}}}, "classical_rates_with_an_assumed_prefactor_of_1e13_per_s": {"at_400_°C": {"log10_of_hops_per_s": {"r²SCAN": 7.0, "HSE06": 6.4, "PBEsol": 5.9}, "factor_at_1_GPa_of_pressure": {"r²SCAN": 0.46, "HSE06": 0.39, "PBEsol": 0.67}, "range_of_the_methods_in_decades": 1.0}}}, "agreement_of_the_methods": "Each of the defect's volumes and slopes has 3 methods. Of the 9 that aren't close to zero, they agree on every sign, and their range is a median 15% of the largest size.", "series_in_r²SCAN": {"hydrostatic_pressure": {"volume_change_%": [-1.5, 0.0, 1.5], "pressure_GPa": [0.63, 0.0, -0.58], "lowest_form": {"mean_distance_from_Sn_to_its_4_nearest_Cd_Å": [3.167, 3.176, 3.185]}, "saddle": {"mean_distance_from_Sn_to_its_3_nearest_Te_Å": [3.037, 3.046, 3.055]}, "barrier_eV": [0.828, 0.804, 0.773]}, "biaxial_strain_on_(0 0 1)_unless_another_is_named": {"strain_%": [-2.0, -1.0, 0.0, 1.0, 2.0], "stress_GPa": [-0.84, -0.41, 0.0, 0.38, 0.74], "volume_change_per_unit_strain": 0.65, "lowest_form": {"mean_distance_from_Sn_to_its_4_nearest_Cd_Å": [3.168, 3.172, 3.176, 3.18, 3.185]}, "saddle": {"plane": ["(1 0 0)", "(1 0 0)", null, "(0 0 1)", "(0 0 1)"], "mean_distance_from_Sn_to_its_3_nearest_Te_Å": [3.041, 3.044, 3.046, 3.05, 3.054]}, "barrier_eV": [0.775, 0.795, 0.804, 0.779, 0.743]}, "uniaxial_stress_along_[1 1 0]_unless_another_is_named": {"strain_%": [-1.0, 0.0, 1.0], "stress_GPa": [-0.4, 0.0, 0.39], "volume_change_per_unit_strain": 0.33, "lowest_form": {"mean_distance_from_Sn_to_its_4_nearest_Cd_Å": [3.174, 3.176, 3.178]}, "saddle": {"direction": ["[1 1 0]", null, "[1 -1 0]"], "mean_distance_from_Sn_to_its_3_nearest_Te_Å": [3.046, 3.046, 3.05]}, "barrier_eV": [0.785, 0.804, 0.765]}}, "run_times": ["r²SCAN relaxation and search for lower states of the perfect supercell, in the DFT code (256 atoms): 874 s on 32 vCPUs (Intel Xeon).", "r²SCAN relaxation and search for lower states, in the DFT code (257 atoms): 850 s on 32 vCPUs (AMD EPYC 9755).", "r²SCAN relaxations and searches for lower states under strain of the perfect supercell, in the DFT code, 5 runs (256 atoms): 649 to 2,309 s each on 32 vCPUs (AMD EPYC, AMD EPYC 9755, Intel Xeon 6975P-C).", "r²SCAN relaxations and searches for lower states under strain, in the DFT code (257 atoms): 6,510 s on 32 vCPUs (AMD EPYC 9755).", "r²SCAN saddle search and search for lower states, in the DFT code (257 atoms): 3,220 s on 32 vCPUs (AMD EPYC 9755).", "r²SCAN saddle searches and searches for lower states under strain, in the DFT code (257 atoms): 5,896 s on 32 vCPUs (Intel Xeon 6975P-C).", "HSE06 relaxation and search for lower states of the perfect supercell, in the DFT code (256 atoms): 171 s on one H100.", "HSE06 relaxation and search for lower states, in the DFT code (257 atoms): 177 s on one H100.", "HSE06 saddle search and search for lower states, in the DFT code (257 atoms): 197 s on one H100.", "PBEsol relaxation and search for lower states of the perfect supercell, in the DFT code (256 atoms): 576 s on 32 vCPUs (AMD EPYC 9755).", "PBEsol relaxation and search for lower states, in the DFT code (257 atoms): 452 s on 32 vCPUs (Intel Xeon 6975P-C).", "PBEsol saddle search and search for lower states, in the DFT code (257 atoms): 499 s on 32 vCPUs (Intel Xeon 6975P-C)."]}